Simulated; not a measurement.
{"formula": "TiTa5", "space_group": "P2_1/m", "property": "optical response and colour of a metal", "method": {"name": "r²SCAN", "program": "dft", "known_error": "In our tests on 21 metals, its reflectance near 633 nm missed the measured one by 4 percentage points in the median, but by 19 to 28 in copper, TiN and AuAl₂, and in an earlier test by 38 in VN."}, "notes": ["The spectrum is that of independent particles, without local fields or spin–orbit coupling. The free electrons' damping isn't calculated, but taken as 0.1 eV. The transitions between bands are smeared by 0.1 eV, and their lifetimes, which would smooth peaks and dips, are left out.", "A reflectance is a flat surface's at normal incidence, and the colour is that of its mirror reflection in daylight. They and ε are means over polarisations. The film is free-standing and has that mean ε, and the sunlight is AM1.5G. The sphere is far smaller than the wavelength, and a value for a range is a mean over photon energy. The dip is the lowest clear local minimum from 390 to 750 nm, and its place is only rough.", "The lowest plasmon is taken as the first energy at which ε₁ rises through zero with an ε₂ under 2, or under 5 if that zero is sharp. The strongest peak of energy loss can lie far higher. Over 8 eV ε₁ often grazes zero, so the plasmon can be many eV wide, and another zero could have counted. Its energy hasn't been tested against measurement."], "caution": "The crystal's structure or ground state is in some doubt; see the notes after the results.", "values": {"unscreened_plasma_energy_of_free_electrons_eV": 5.22, "least_unscreened_plasma_energy_over_polarisations_eV": 5.11, "polarisation_of_plasmon_and_onset": "none, as they are those of the mean ε", "lowest_plasmon_eV": 21.01, "interband_onset_eV": null, "reflectance_percent": {"450 nm": 42, "550 nm": 36, "633 nm": 58, "650 nm": 64}, "permittivity_at_633_nm": {"ε1": -5.3, "ε2": 6.7}, "dip_in_reflectance": {"wavelength_nm": 540, "reflectance_percent": 36}, "interband_ε2": {"0.5 eV": 137, "0.75 eV": 38, "1 eV": 19, "1.25 eV": 13, "1.5 eV": 9.5, "2 eV": 6.4, "3 eV": 15, "5 eV": 17}, "plasmonic_quality_−ε1/ε2_at_633_nm": 0.79, "colour_CIELAB": {"L*": 70, "a*": 14, "b*": -1, "C*": 14}, "sunlight_absorbed_by_an_opaque_piece_percent": 32, "daylight_through_a_10_nm_film_percent": 46, "width_of_hyperbolic_range_eV": 0.0, "absorption_of_a_small_sphere_in_water_um2_per_um3": {"400 to 700 nm": 20, "700 to 1350 nm": 3.3}, "mean_interband_ε2_from_800_to_2500_nm": 32}, "structure": {"cell": {"a": 5.722, "b": 4.652, "c": 8.552, "beta": 109.57}, "sites": [["Ti", "2e", 0.1256, 0.25, 0.2525], ["Ta", "2e", 0.1177, 0.25, 0.585], ["Ta", "2e", 0.1294, 0.25, 0.9193], ["Ta", "2e", 0.6177, 0.25, 0.5816], ["Ta", "2e", 0.6252, 0.25, 0.249], ["Ta", "2e", 0.6318, 0.25, 0.9154]], "relaxed_in": "r²SCAN", "starting_structure": "a calculated one from the Alexandria database"}, "ground_state": {"method": "r²SCAN", "program": "dft", "energy_above_hull_meV_per_atom": 44, "magnetic_order": "none", "kind_of_order_is_decided_in_this_method": false}, "notes_on_the_results": {"notes": ["The free electrons' plasma energy is 5.22 eV (5.4 at 8° from c, 5.1 along b and 5.1 nearly perpendicular to the bc plane). The mean ε₁ first rises through zero at 2.17 eV, but with an ε₂ of 7.6 that is too damped to count as a plasmon. The lowest zero that is sharp, or has little loss, is the plasmon at 21.01 eV.", "Up to 8 eV, the mean ε₂ of the transitions between bands has a local peak of 20 at 5.4 eV. It is already over 1 at 0.3 eV, the lowest energy that is looked at, so no onset is given. A clear window, in which it stays under 1 just above the plasmon, is looked for only where the plasmon lies under 5 eV.", "At 633 nm, depending on the polarisation, the reflectance runs from 56 to 60%, a contrast of 4 points.", "Between 0.5 and 5 eV, a small sphere of it in water absorbs with its most prominent peak at 2.03 eV, where its cross-section for each volume is 32 μm² per μm³ and ε is −4.0 + 6.7i for the polarisation that absorbs most. The sphere's plasmon needs ε₁ near −3.5 and a small ε₂.", "The remaining notes are on the crystal's structure and ground state.", "The magnetic order is undecided, since the lowest states are too close to rank with confidence."]}, "run_times": {"this_property": ["r²SCAN single point with independent-particle optics (12 atoms, 270 k-points, 135-point k-mesh for the optics, 204 bands, k·p interpolation between the k-points): 58 s on 16 vCPUs (AMD EPYC)."]}}